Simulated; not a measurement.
{"formula": "C27H41NO8S", "space_group": "P1", "property": "refractive index and optical absorption", "method": {"name": "r²SCAN+rVV10 by independent particles, moved to HSE06's gap, without excitons, local fields, phonons or spin–orbit coupling", "program": "dft", "known_error": "In our tests on three crystals of molecules or rare-gas atoms the refractive index was 6 to 9% too high, partly because their relaxed cells are denser than the measured ones."}, "notes": ["Local fields, which are strong in a molecule or a molecular ion, would lower the index most along its bonds, and can halve the birefringence, though they hardly changed a carbonate's.", "The onsets rest on HSE06's gap, which is too narrow in such crystals, and leave out excitons, which lower a real edge and so take back much of that error, or reverse it. In our two tests, that gap lay 0.3 and 0.4 eV above the measured edge of absorption.", "Coordinates of k are in the reciprocal axes of the conventional cell.", "The remaining notes are on the crystal's structure and ground state.", "In a crystal of molecules, the gap in r²SCAN+rVV10 was typically 35 to 45% narrower than by G₀W₀ in our tests."], "caution": "The crystal's structure or ground state is in some doubt; see the notes after the results.", "structure": {"cell": {"a": 5.961, "b": 9.18, "c": 13.043, "alpha": 90.05, "beta": 98.72, "gamma": 108.33}, "sites": [["C", "1a", 0, 0, 0], ["C", "1a", 0.0226, 0.513, 0.9809], ["C", "1a", 0.1118, 0.4627, 0.0858], ["C", "1a", 0.1404, 0.3085, 0.5278], ["C", "1a", 0.1955, 0.668, 0.9591], ["C", "1a", 0.1484, 0.3711, 0.3475], ["C", "1a", 0.2237, 0.2417, 0.6217], ["C", "1a", 0.2304, 0.305, 0.4349], ["C", "1a", 0.254, 0.0952, 0.046], ["C", "1a", 0.325, 0.1304, 0.6265], ["C", "1a", 0.402, 0.067, 0.726], ["C", "1a", 0.3941, 0.6659, 0.7101], ["C", "1a", 0.5179, 0.236, 0.1898], ["C", "1a", 0.5427, 0.7171, 0.3028], ["C", "1a", 0.6335, 0.0287, 0.7288], ["C", "1a", 0.6142, 0.9808, 0.3793], ["C", "1a", 0.6377, 0.7787, 0.7013], ["C", "1a", 0.7065, 0.9617, 0.832], ["C", "1a", 0.7169, 0.8785, 0.3225], ["C", "1a", 0.7683, 0.519, 0.9723], ["C", "1a", 0.7812, 0.7085, 0.6428], ["C", "1a", 0.8506, 0.9086, 0.1528], ["C", "1a", 0.8869, 0.4489, 0.4431], ["C", "1a", 0.9226, 0.0729, 0.9006], ["C", "1a", 0.9615, 0.8841, 0.3792], ["C", "1a", 0.9669, 0.3816, 0.5304], ["C", "1a", 0.9777, 0.4445, 0.3514], ["H", "1a", -0.0066, 0.3528, 0.1053], ["H", "1a", 0.0722, 0.0982, 0.857], ["H", "1a", 0.0312, 0.8021, 0.3455], ["H", "1a", 0.087, 0.9998, 0.3785], ["H", "1a", 0.1241, 0.714, 0.8889], ["H", "1a", 0.1244, 0.5506, 0.1448], ["H", "1a", 0.2217, 0.7485, 0.025], ["H", "1a", 0.194, 0.2873, 0.6937], ["H", "1a", 0.2207, 0.3683, 0.2764], ["H", "1a", 0.2907, 0.4529, 0.0878], ["H", "1a", 0.2624, 0.9614, 0.7406], ["H", "1a", 0.3704, 0.659, 0.9504], ["H", "1a", 0.295, 0.7169, 0.7548], ["H", "1a", 0.2896, 0.6316, 0.6329], ["H", "1a", 0.3701, 0.253, 0.4326], ["H", "1a", 0.3497, 0.0785, 0.5558], ["H", "1a", 0.4263, 0.1493, 0.7908], ["H", "1a", 0.3708, 0.7203, 0.2617], ["H", "1a", 0.4445, 0.9823, 0.3349], ["H", "1a", 0.4139, 0.5633, 0.7474], ["H", "1a", 0.5099, 0.2546, 0.2711], ["H", "1a", 0.5665, 0.3449, 0.1521], ["H", "1a", 0.5122, 0.6654, 0.3769], ["H", "1a", 0.5545, 0.9243, 0.875], ["H", "1a", 0.5837, 0.9369, 0.4555], ["H", "1a", 0.6447, 0.1752, 0.1819], ["H", "1a", 0.611, 0.645, 0.2578], ["H", "1a", 0.6405, 0.408, 0.9846], ["H", "1a", 0.7106, 0.5557, 0.8961], ["H", "1a", 0.7388, 0.0978, 0.3908], ["H", "1a", 0.6789, 0.6656, 0.5661], ["H", "1a", 0.7759, 0.1316, 0.7136], ["H", "1a", 0.7657, 0.6025, 0.0317], ["H", "1a", 0.7292, 0.2068, 0.9526], ["H", "1a", 0.7539, 0.5057, 0.4467], ["H", "1a", 0.8157, 0.6124, 0.6841], ["H", "1a", 0.898, 0.3863, 0.6024], ["H", "1a", 0.9503, 0.7947, 0.634], ["H", "1a", 0.919, 0.5001, 0.2839], ["H", "1a", 0.9462, 0.8586, 0.46], ["H", "1a", 1.0004, 0.8844, 0.9806], ["O", "1a", 0.2789, 0.143, 0.1441], ["O", "1a", 0.4143, 0.1241, 0.9946], ["O", "1a", 0.6125, 0.9126, 0.6515], ["O", "1a", 0.7367, 0.9507, 0.2205], ["O", "1a", 0.7735, 0.8345, 0.8018], ["O", "1a", 0.8358, 0.9954, 0.0696], ["O", "1a", 0.8935, 0.414, 0.7819], ["O", "1a", 0.9502, 0.8119, 0.1595], ["N", "1a", 0.8853, 0.216, 0.9265], ["S", "1a", 0.0339, 0.3774, 0.8771]], "relaxed_in": "r²SCAN+rVV10", "starting_structure": "a measured one from the Crystallography Open Database"}, "values": {"refractive_index_at_long_wavelengths": 1.65, "electronic_permittivity": 2.72, "refractive_index_at_589_nm": 1.68, "refractive_index_at_589_nm_by_polarisation": {"at 53° from a": 1.58, "at 35° from c": 1.69, "at 43° from b": 1.76}, "birefringence_at_long_wavelengths": 0.156, "birefringence_at_589_nm": 0.186, "abbe_number": 31, "onset_of_direct_absorption_at_1_per_μm_eV": 4.48, "onset_above_band_gap_eV": 0.0, "onset_of_direct_absorption_at_10_per_μm_eV": 4.48, "direct_absorption_at_589_nm_per_μm": 0, "efficiency_of_an_ideal_solar_cell_0.5_μm_thick_by_direct_absorption_percent": 0.0}, "ground_state": {"method": "r²SCAN+rVV10", "program": "dft", "energy_above_hull_meV_per_atom": 164, "magnetic_order": "none"}, "notes_on_the_results": {"notes": ["Every transition is moved up by 0.76 eV, which makes the least direct gap 4.48 eV, as in HSE06. That is also its band gap.", "The transition across r²SCAN+rVV10's least direct gap, at the zone-boundary point k = (0.5, −0.5, 0), is allowed: its Kane energy 2|p|²/m is 1.57 eV, as a mean over polarisations.", "Some polarisation reaches 1 per μm at 4.48 eV, and at 6.10 eV all of them do, a spread of 1.63 eV. The first polarisation lies at 46° from b and the last at 23° from a, 85° apart. In between, the strongest absorption falls back to 0.09 per μm, at 5.05 eV.", "Up to 11 eV, the mean ε₂, smoothed by 0.1 eV, has 6 peaks, of which the lowest in energy and the most prominent are 2.5 at 4.6 eV, 0.85 at 5.2 eV, 1.4 at 6.2 eV and 1.1 at 7.5 eV.", "The remaining notes are on the crystal's structure and ground state.", "The crystal's relaxation moved far from the starting structure.", "Its volume ends 9% smaller than in the measured structure from which it began. The calculation leaves out thermal and zero-point expansion."]}, "run_times": {"this_property": ["HSE06 single point with band energies (78 atoms, 12 k-points, bands at 6 k-points): 57 s on 32 vCPUs (Intel Xeon).", "r²SCAN+rVV10 single point with independent-particle optics (78 atoms, 24 k-points, 12-point k-mesh for the optics, 277 bands, k·p interpolation between the k-points): 1.9 min on 16 vCPUs (Intel Xeon).", "r²SCAN+rVV10 single point with independent-particle optics (78 atoms, 24 k-points, 1 k-point for the optics, 112 empty bands): 59 s on 16 vCPUs (AMD EPYC).", "Together these used 76 vCPU-minutes."]}}